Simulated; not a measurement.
{"formula": "Y3CuAu3", "space_group": "Imm2", "property": "optical response and colour of a metal", "method": {"name": "r²SCAN", "program": "dft", "known_error": "In our tests on 21 metals, its reflectance near 633 nm missed the measured one by 4 percentage points in the median, but by 19 to 28 in copper, TiN and AuAl₂, and in an earlier test by 38 in VN."}, "notes": ["The spectrum is that of independent particles, without local fields or spin–orbit coupling. The free electrons' damping isn't calculated, but taken as 0.1 eV. The transitions between bands are smeared by 0.1 eV, and their lifetimes, which would smooth peaks and dips, are left out.", "A reflectance is a flat surface's at normal incidence, and the colour is that of its mirror reflection in daylight. They and ε are means over polarisations. The film is free-standing and has that mean ε, and the sunlight is AM1.5G. The sphere is far smaller than the wavelength, and a value for a range is a mean over photon energy.", "r²SCAN puts the filled d bands of Au too high, so any transitions from them begin too low, in a true metal by some tenths of an eV.", "The lowest plasmon is taken as the first energy at which ε₁ rises through zero with an ε₂ under 2, or under 5 if that zero is sharp. The strongest peak of energy loss can lie far higher. Over 8 eV ε₁ often grazes zero, so the plasmon can be many eV wide, and another zero could have counted. Its energy hasn't been tested against measurement."], "structure": {"cell": {"a": 3.738, "b": 4.457, "c": 18.853}, "sites": [["Y", "2a", 0, 0, 0], ["Y", "2a", 0, 0, 0.3696], ["Y", "2b", 0, 0.5, 0.1817], ["Cu", "2b", 0, 0.5, 0.614], ["Au", "2a", 0, 0, 0.5389], ["Au", "2a", 0, 0, 0.8388], ["Au", "2b", 0, 0.5, 0.745]], "relaxed_in": "r²SCAN", "starting_structure": "a calculated one from the Alexandria database"}, "values": {"unscreened_plasma_energy_of_free_electrons_eV": 3.77, "least_unscreened_plasma_energy_over_polarisations_eV": 3.3, "polarisation_of_plasmon_and_onset": "along a", "lowest_plasmon_eV": 12.42, "interband_onset_eV": null, "reflectance_percent": {"450 nm": 43, "550 nm": 67, "633 nm": 66, "650 nm": 66}, "permittivity_at_633_nm": {"ε1": -11, "ε2": 14}, "interband_ε2": {"0.5 eV": 68, "0.75 eV": 49, "1 eV": 43, "1.25 eV": 35, "1.5 eV": 27, "2 eV": 13, "3 eV": 5.7, "5 eV": 5.7}, "plasmonic_quality_−ε1/ε2_at_633_nm": 0.77, "colour_CIELAB": {"L*": 85, "a*": -8, "b*": 20, "C*": 21}, "sunlight_absorbed_by_an_opaque_piece_percent": 35, "daylight_through_a_10_nm_film_percent": 38, "width_of_hyperbolic_range_eV": 0.0, "absorption_of_a_small_sphere_in_water_um2_per_um3": {"400 to 700 nm": 32, "700 to 1350 nm": 4.4}, "mean_interband_ε2_from_800_to_2500_nm": 43}, "ground_state": {"method": "r²SCAN", "program": "dft", "energy_above_hull_meV_per_atom": 58, "magnetic_order": "none"}, "notes_on_the_results": {"notes": ["The free electrons' plasma energy is 3.77 eV (4.0 along a, 3.9 along b and 3.3 along c). The plasmon is given for light polarised along a, where the crystal conducts best. That polarisation's ε₁ first rises through zero at 3.13 eV, but with an ε₂ of 5.4 that is too damped to count as a plasmon. The lowest zero that is sharp, or has little loss, is the plasmon at 12.42 eV.", "Up to 8 eV, the mean ε₂ of the transitions between bands has local peaks of 7.2 at 4.4 eV and 7.2 at 5.9 eV. For light polarised along a, the ε₂ of the transitions between bands is already over 1 at 0.3 eV, the lowest energy that is looked at, so no onset is given. A clear window, in which it stays under 1 just above the plasmon, is looked for only where the plasmon lies under 5 eV.", "At 633 nm, by axis, ε is −6.5 + 14i along a, −11 + 13i along b and −14 + 14i along c. Depending on the polarisation, it reflects 59% along a, 68% along b and 72% along c, a contrast of 13 points.", "Between 0.5 and 5 eV, a small sphere of it in water absorbs with its most prominent peak at 2.68 eV, where its cross-section for each volume is 57 μm² per μm³ and ε is −3.6 + 4.2i for the polarisation that absorbs most. The sphere's plasmon needs ε₁ near −3.5 and a small ε₂.", "From 4.39 eV to 5.13 eV, ε₁ is negative for one polarisation and positive for another, and that is the widest of several such stretches. But to count as hyperbolic it has to be larger in size than ε₂ in both, and no such range is 0.05 eV wide. Within that stretch it comes nearest at 4.72 eV, where ε is −0.19 + 6.1i along a, −0.82 + 6.7i along b and 1.2 + 5.6i along c."]}, "run_times": {"this_property": ["r²SCAN single point with independent-particle optics (7 atoms, 400 k-points, 116 bands, k·p interpolation between the k-points): 2.5 min on 4 vCPUs (AMD EPYC)."]}}